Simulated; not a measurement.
{"formula": "Rb2AgCrCl6", "space_group": "P-3m1", "property": "magnetic ground state among collinear orders", "method": {"name": "r²SCAN+U+rVV10 (U = 1 eV on Cr)", "program": "dft", "known_error": "On oxides and halides with a U in our tests, it told rightly whether a magnet has a net moment or is an antiferromagnet in 158 of 184, missed measured ordered moments by 0.3 μB on average, and gave an order to 10 of 11 that really have none. Its competing phases and elements may have used any of our builds. Put on one zero, their energies agreed within 0.13 meV per atom in nine of ten, but about one magnetic run in fifty ended in another state."}, "notes": ["The moments are spins alone, and a site's is that within a sphere whose radius is about 0.4 of its atom's shortest bond.", "In our tests on five chlorides and bromides, the gap in r²SCAN with a U was up to 1.5 eV too narrow."], "caution": "Some of these results are doubtful; see the notes after them.", "structure": {"cell": {"a": 6.931, "c": 6.403}, "sites": [["Rb", "2d", "1/3", "2/3", 0.2772], ["Ag", "1a", 0, 0, 0], ["Cr", "1b", 0, 0, 0.5], ["Cl", "6i", 0.1629, 0.8371, 0.7107]], "relaxed_in": "r²SCAN+U+rVV10 (U = 1 eV on Cr)", "starting_structure": "a calculated one, made by putting other elements into a structure from the Materials Project or the Crystallography Open Database and relaxing it with the learned potential PET-OMat"}, "values": {"magnetic_order": "antiferromagnetic", "kind_of_order_is_decided_in_this_method": true, "net_moment_μB_per_formula_unit": 0.0, "site_moments_μB": {"Cr": [2.76, -2.76]}, "list_of_orders": [{"order": "the ground state's order (spins opposed in all of the Cr–Cr pairs at 6.40 Å and 2/3 at 6.93 Å)", "energy_meV_per_magnetic_atom": -1.5}, {"order": "spins opposed in none of the Cr–Cr pairs at 6.40 Å and 2/3 at 6.93 Å", "energy_meV_per_magnetic_atom": -1.2}, {"order": "spins opposed in all of the Cr–Cr pairs at 6.40 Å and none at 6.93 Å", "energy_meV_per_magnetic_atom": -0.2}, {"order": "parallel spins", "energy_meV_per_magnetic_atom": 0}]}, "ground_state": {"method": "r²SCAN+U+rVV10", "program": "dft", "energy_above_hull_meV_per_atom": 16}, "notes_on_the_results": {"notes": ["By their coarse meshes of k-points, the list's energies can be several meV off.", "Spins are opposed in all of the Cr–Cr pairs at 6.40 Å and in 2/3 at 6.93 Å. The spins form alternating (011) layers, 4.4 Å apart. With its spins parallel, the net moment is 3.00 μB per formula unit, which counts the spin outside the spheres too.", "This is the lowest state found from five collinear starts. The list's distances and energies, per Cr, are from rougher runs with fewer k-points, on the structure relaxed from parallel spins. With the full k-points, and relaxed only where that promised a gain, this state lies 1.5 meV per Cr below parallel spins. Relaxing this order promised next to no gain, so its structure is the one to which the parallel start relaxed. The list leaves out the state without moments, which lies at +3269."]}}